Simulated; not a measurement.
{"formula": "TbScO3", "space_group": "Pnma", "property": "each d shell's own U and V, and the gap and moments with them", "method": {"name": "linear response for U and V, starting from the crystal as relaxed in r²SCAN", "program": "dft", "settings": {"element": "Sc"}, "run_in": "PBEsol+U+V", "as_run": ["The DFT code calculated U and V by linear response in PBEsol, without spin and with no atom moved, and repeated that until they were self-consistent."], "by_quantity": ["band gap: PBEsol with its own U and V"], "in_general": "U, the repulsion within a d shell, and V, that with the ligands' p shells, come from their occupations' response to shifted levels, self-consistently in PBEsol, on the ground state's structure and magnetic order. A U belongs to its functional and orbitals, here the 2+ ions'. Gaps missed measured ones by 0.7 eV on average. A 3d oxide's valence top can be falsely O p, as in LiCoO₂. The DFT code calculates the states, their responses and each U and V. Our own scripts take means, gaps and orbitals' shares from its outputs, and the middle of any V that it gives only as a range.", "caveats": ["U and V are calculated, but the orbitals on which they act were chosen here partly for giving gaps nearer to some measured ones, perhaps including this crystal's.", "Our PAW files hold the 4f electrons of Tb in the core, as those of a trivalent ion, so its 4f moments and levels are left out unless a method treats that shell by name."]}, "notes": ["The DFT code calculated U and V by linear response in PBEsol, without spin and with no atom moved, and repeated that until they were self-consistent."], "values": {"mean_U_by_linear_response_in_eV": 4.6, "mean_V_to_the_ligands_by_linear_response_in_eV": 0.83, "band_gap_by_PBEsol+U+V_in_eV": 5.24, "largest_moment_of_an_atom_by_PBEsol+U+V_in_μB": 0, "d_share_of_the_valence-band_top_by_PBEsol+U+V_in_%": 1}, "structure": {"cell": {"a": 5.726, "b": 7.915, "c": 5.434}, "sites": [["Tb", "4c", 0.063, 0.25, 0.4802], ["Sc", "4a", 0, 0, 0], ["O", "4c", 0.4464, 0.25, 0.627], ["O", "8d", 0.1945, 0.5664, 0.6919]], "relaxed_in": "r²SCAN", "starting_structure": "a measured one from the Crystallography Open Database"}, "notes_on_the_results": {"notes": ["U: Sc 4.60 eV. V: Sc–O 0.83 eV at 2.08 Å and 0.80 eV at 2.12 Å, with 0.85 eV at lengths between.", "Raising the d levels of one Sc atom drives electrons out of its shell at 0.178 per eV with the potential held, and at 0.102 once the other electrons have responded. U is roughly the difference of those two rates' reciprocals.", "Occupations of the natural d orbitals, out of 1: Sc, 1.14 electrons, 0.18 × 2, 0.07 × 3 of each spin.", "Band gap: U and V give 5.24 eV, the same U alone gives 5.16 eV, and plain PBEsol gives 4.48 eV.", "Within 0.3 eV of the k-mesh's band edges, the valence band is 95% O p, and the conduction band 33% Sc d, 6% O p and 61% other orbitals. Here d is counted on the 2+ ions' orbitals, and the other orbitals are all the rest, such as s bands and the other cations' empty shells."]}, "run_times": {"this_calculation": ["PBEsol+U+V self-consistent Hubbard parameters by DFPT with ground states and bands (20 atoms, 8 k-points, 4-point q-mesh): 2.8 min on 16 vCPUs (Intel Xeon)."]}}